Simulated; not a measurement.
{"formula": "CaZrS3", "space_group": "Pnma", "property": "quasiparticle band gap", "method": {"name": "G₀W₀ from r²SCAN, without phonons or spin–orbit coupling, but for the values that name the coupling", "program": "dft", "known_error": "In our tests on nine chalcogenides, nitrides and silicides of early transition metals, G₀W₀ from r²SCAN missed the measured gap by 0.15 eV on average, and was usually too wide."}, "notes": ["For the gap with spin–orbit coupling, each band edge is moved as the coupling moves it in r²SCAN.", "The DFT code gives the quasiparticle levels, and our own scripts extrapolate them in plane waves and k-points and interpolate them onto a denser mesh of k-points."], "values": {"band_gap_eV": 2.29, "gap_type": "direct", "valence_top_at": "Γ", "conduction_bottom_at": "Γ", "least_direct_gap_eV": 2.29, "numerical_error_eV": 0.06, "quasiparticle_weight_at_valence_top": 0.75, "quasiparticle_weight_at_conduction_bottom": 0.76, "gap_between_the_same_states_in_r²SCAN_eV": 1.54, "gap_between_the_same_states_with_bare_exchange_eV": 8.6, "band_gap_with_spin_orbit_eV": 2.28, "least_direct_gap_with_spin_orbit_eV": 2.28}, "structure": {"cell": {"a": 7.056, "b": 9.623, "c": 6.556}, "sites": [["Ca", "4c", 0.0921, 0.25, 0.4671], ["Zr", "4a", 0, 0, 0], ["S", "4c", 0.4648, 0.25, 0.6253], ["S", "8d", 0.1904, 0.5635, 0.683]], "relaxed_in": "r²SCAN", "starting_structure": "a calculated one from the Materials Project"}, "ground_state": {"method": "r²SCAN", "program": "dft", "energy_above_hull_meV_per_atom": 29, "band_gap_eV": 1.55, "magnetic_order": "none"}, "notes_on_the_results": {"notes": ["On 16 k-points, with the screening and the empty bands cut off at 100 eV, G₀W₀'s gap is an unconverged 2.20 eV. Extrapolating the mesh, from 8 and 16 points, changes that by +0.03 eV. Extrapolating the basis, by runs with harder PAW files and cutoffs of up to 260 eV on a coarser mesh, and by a remainder that is fitted to higher cutoffs in small cells, changes it by +0.06 eV. The numerical error is about ±0.06 eV, mostly from the basis.", "Spin–orbit coupling changes r²SCAN's gap by under 0.02 eV."]}, "run_times": {"this_property": ["G₀W₀@r²SCAN quasiparticle energies with their ground state, 3 runs (20 atoms): from 27 s (2 k-points, 1,091 bands, 100 eV screening cutoff) to 71 s (8 k-points, 1,091 bands, 100 eV screening cutoff) on 4 vCPUs (AMD EPYC), summing to 2.3 min.", "G₀W₀@r²SCAN quasiparticle energies with their ground state, 2 runs (20 atoms): 31 s (2 k-points, 2,222 bands, 165 eV screening cutoff) and 40 s (16 k-points, 1,091 bands, 100 eV screening cutoff) on 16 vCPUs (AMD EPYC).", "G₀W₀@r²SCAN quasiparticle energies with their ground state (20 atoms, 2 k-points, 4,318 bands, 260 eV screening cutoff): 51 s on 60 vCPUs (Intel Xeon).", "r²SCAN single point with band energies (20 atoms, 24 k-points, bands at 2 k-points): 12 s on 4 vCPUs (AMD EPYC).", "r²SCAN+SOC single point with band energies (20 atoms, 24 k-points, with a search for the band edges over many further k-points): 26 s on 16 vCPUs (AMD EPYC).", "Together these used 87 vCPU-minutes."]}}